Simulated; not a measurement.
{"material": "amorphous Sb₅₇S₄₃", "nominal_atomic_percent": {"S": 43.0, "Sb": 57.0}, "how_its_cells_were_made": "A learned potential (a NEP) cooled 6 melts of about 100 atoms (starting temperature 1200 K) at 0.7 K/ps, under 0.3 GPa, and another, PET-MAD, annealed them. VASP, in r²SCAN+rVV10 without spin, then relaxed each glass's atoms and volume at 0 K. The melts were cooled under a load, which was chosen to bring six trial glasses near their measured densities. So fast a quench leaves more disorder than a real glass has, and the composition may really crystallise or unmix.", "cell": "Number 2 of 6. One cell's values scatter about the glass's.", "atoms_in_the_cell": {"S": 44, "Sb": 58}, "structure": {"method": "A learned potential's quench, last relaxed in r²SCAN+rVV10 by our DFT code.", "cubic_cell_side_angstrom": 14.364, "positions_angstrom": {"S": [[3.24, 7.85, 8.91], [2.69, 14.26, 6.61], [11.01, 5.99, 0.55], [11.96, 3.63, 3.14], [7.34, 8.2, 2.53], [1.69, 11.5, 12.91], [4.04, 1.76, 13.02], [5.17, 0.19, 9.41], [1.53, 9.64, 5.66], [3.58, 6.59, 1.13], [6.98, 14.02, 5.8], [12.12, 5.48, 6.02], [12.46, 4.26, 12.5], [12.21, 10.08, 4.75], [5.02, 3.52, 6.97], [1.59, 0.19, 10.06], [11.86, 1.92, 6.4], [12.7, 0.06, 3.44], [13.13, 13.5, 14.22], [3.07, 11.49, 9.2], [11.3, 7.75, 8.94], [9.87, 12.98, 0.97], [9.42, 1.27, 4.26], [6.89, 0.65, 1.15], [14.35, 8.97, 10.95], [6.88, 7.48, 10.89], [7.95, 10.67, 5.96], [0.59, 2.64, 7.88], [1.47, 6.01, 6.5], [0.23, 6.66, 13.64], [1.76, 2.05, 3.65], [3.55, 4.36, 10.33], [8.13, 3.86, 2.09], [3.64, 13.39, 3.49], [9.44, 7.6, 5.81], [8.88, 10.36, 9.59], [4.76, 3.4, 2.12], [13.2, 11.31, 8.09], [10.68, 13.03, 6.53], [4.7, 12.83, 14.01], [6.64, 11.77, 2.52], [6.63, 5.65, 13.93], [0.38, 2.13, 14.35], [0.47, 11.18, 2.52]], "Sb": [[4.47, 11.22, 1.44], [11.06, 1.43, 2.34], [7.92, 0.16, 12.08], [1.11, 14.17, 0.19], [7.15, 2.17, 3.62], [3.01, 8.06, 3.11], [13.87, 7.0, 2.96], [9.3, 4.3, 11.35], [9.75, 12.49, 12.94], [0.32, 8.91, 0.98], [6.91, 2.99, 10.43], [4.42, 0.61, 0.89], [5.68, 8.99, 4.16], [10.82, 3.45, 9.01], [13.27, 5.0, 0.72], [6.62, 12.52, 9.44], [14.19, 5.62, 9.47], [13.5, 0.64, 7.74], [5.49, 5.0, 8.96], [5.29, 9.09, 14.08], [6.02, 5.68, 1.86], [1.06, 14.03, 3.14], [12.22, 9.76, 14.12], [7.91, 10.19, 13.36], [14.2, 3.18, 11.05], [7.33, 8.65, 8.72], [10.15, 5.57, 4.51], [8.41, 2.05, 8.18], [8.91, 12.83, 4.8], [4.33, 9.66, 10.24], [9.78, 2.13, 13.14], [9.29, 6.62, 8.03], [2.29, 6.46, 10.73], [13.37, 3.48, 5.24], [2.5, 4.32, 1.9], [2.31, 3.43, 13.42], [5.68, 6.82, 6.02], [5.96, 11.93, 6.64], [3.28, 5.76, 4.85], [13.72, 11.15, 12.05], [12.88, 6.71, 11.77], [8.83, 7.47, 12.43], [11.07, 7.49, 2.51], [3.79, 1.1, 4.79], [14.16, 7.8, 6.04], [7.17, 4.28, 5.91], [2.76, 9.26, 12.7], [2.8, 1.59, 8.42], [7.2, 2.92, 14.25], [3.56, 13.29, 10.86], [11.09, 10.61, 6.96], [8.52, 10.38, 1.84], [12.21, 12.01, 1.66], [12.16, 1.28, 10.26], [0.55, 9.52, 8.45], [9.13, 13.94, 9.52], [10.63, 9.15, 10.85], [14.27, 11.42, 4.97]]}}, "density": {"method": "The volume that VASP's r²SCAN+rVV10 gave after the learned potential's quench.", "known_error": "It was about 4% under the measured density in 32 chalcogenide glasses and films.", "g_per_cm3": 4.75}, "thermal_conductivity": {"method": "Calculated by the harmonic theory of Allen and Feldman, in r²SCAN+rVV10 without spin, by our plane-wave PAW DFT code. That relaxed the cell's atoms again at its volume, to 0.003 eV/Å, and found its force constants by perturbation theory, at 300 eV and Γ. They were interpolated to 4×4×4 wavevectors, with the long-ranged forces of the Born charges. A mode's diffusivity sums its couplings to the others by the heat flux, and we gave that sum's delta function a Gaussian's standard deviation of 0.42 meV, which is four spacings of the lower half of the modes. The modes have Bose–Einstein statistics, and the structure is frozen at every temperature. Anharmonicity, the long free paths of sound waves, any electrons' heat and a film's interfaces are left out.", "known_error": "It usually reads low, and it failed its check on changes. For about 35 chalcogenide glasses and films at room temperature, it gave a median of about 0.75 of the measured value, and 0.6 to 1.15 for eight in ten. Most bulk selenides read about 0.7, as did Ge₂Sb₂Te₅, the best-measured film, while one laboratory's films and two Te-rich glasses mostly read high. It followed the changes among bulk Ge–Ga–Se glasses, but among like tellurides it did worse than assuming none. Other temperatures are unchecked, and many such glasses soften or crystallise below 600 K.", "at_300_k_w_per_m_k": 0.182, "along_x_y_and_z_at_300_k_w_per_m_k": [0.169, 0.193, 0.185], "by_temperature_w_per_m_k": {"100 K": 0.153, "150 K": 0.168, "200 K": 0.176, "250 K": 0.18, "300 K": 0.182, "400 K": 0.184, "500 K": 0.186, "600 K": 0.186}}, "dielectric_response": {"method": "Perturbation theory in r²SCAN+rVV10 by our DFT code, on one shifted k-point, with the ions' part from the harmonic modes at Γ. One soft mode can dominate that part in a cell.", "known_error": "These weren't checked against measurements, and defect levels in a quenched cell's gap can inflate them. In 99 chalcogenide cells the electronic constant was a median 6% above that of a method in VASP, and the static one 9%. In this cell, the program warned that the k-points may be too few for this response.", "electronic_dielectric_constant": 16.6, "static_dielectric_constant": 32.4, "mean_born_charges_e": {"S": -2.4, "Sb": 1.82}}, "run_times": ["r²SCAN+rVV10 relaxation, perturbation theory with a field and Allen–Feldman sums in our DFT code (102 atoms): 729 s on 16 vCPUs (AMD EPYC)."]}